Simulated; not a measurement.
{"title": "Dissociative adsorption, on bare amorphous InGaZnO₄: N₂H₄ dissociates at a bond to H", "sort": "dissociative adsorption", "process": "Steps of this sort occur in chemical vapour and atomic layer deposition. These molecules and this surface are one of many combinations that were calculated for comparison, and need not be a working process.", "equation": "N₂H₄ → NHNH₂* + H*", "notation": "A star marks what is bound to the surface.", "surface": "bare amorphous InGaZnO₄", "molecules": ["N₂H₄, hydrazine"], "series": [{"series": "on several surfaces: N₂H₄ dissociates at a bond to H", "what_changes": "the surface", "here": "bare amorphous InGaZnO₄"}, {"series": "on bare amorphous InGaZnO₄: HY dissociates at a bond to H", "what_changes": "the molecule HY", "here": "N₂H₄"}], "method": {"slab": "The slab was cut from a glass that the learned potential PET-MAD-S 1.6 quenched from the melt, and that r²SCAN+rVV10 relaxed to zero stress. Its lower part is held, and carries three split water molecules. That potential placed the water, and annealed the slab, and r²SCAN+rVV10 then chose among several forms. This is one patch of 1.2 nm² of one glass, whose sites differ from each other and from other patches'. For this record DFT relaxed all but the 49 held atoms of the slab's 93 (Ga₁₂In₁₂Zn₁₂H₆O₅₁), in a periodic cell of 10.83 by 10.76 Å at 88° (1.16 nm²) that is 25 Å high. Any DFT that went into making the slab beforehand, as for its lattice constants, was done in our DFT code, another plane-wave PAW code.", "dft": "Plane-wave PAW DFT in VASP 6.6.1, with a cutoff of 500 eV, the Γ point alone, Gaussian smearing of 0.01 eV and a dipole correction. Each gas is one molecule in a box, at the same cutoff. The PAW datasets are VASP's Ga_d, H_GW, In_d, N_GW_new, O_GW_new and Zn_GW, whose projectors are applied in real space on slabs. Structures were converged on r²SCAN+rVV10's own forces, to 0.03 eV/Å unless a doubt says otherwise, by our optimiser, in which a learned potential only chooses the next point. Each energy is then a single point from a fresh start, with its total moment held at a whole number. Where a closed shell on a slab had orbitals that polarise easily, or a narrow gap, a start with opposed moments was tried too, and a triplet if that won, if the gap was narrow or, in r²SCAN+rVV10, if one atom had filled and empty levels close together. A molecule with a small gap was tried at other total moments. Other methods began from r²SCAN+rVV10's moments, and on a slab kept an open shell's total. The lowest state is given, and that search can miss a lower one. The values in HSE06-D3(BJ), rev-vdW-DF2 and RPBE are such single points on r²SCAN+rVV10's structures, and not those methods' own minima or saddles. RPBE has no dispersion term, so can put a state that dispersion binds, as it does a large adsorbed molecule, far too high. Short launches in RPBE start each run, seed its spins, and print the charges of r²SCAN+rVV10's orbitals, which they then hold still. Their energies and forces, of which VASP can warn, aren't used.", "search": "Paths were searched with the potential PET-MAD (PET-MAD-S 1.6, learned from r²SCAN without spin), with D3(BJ) added. From 8 choices of reacting atoms it relaxed 190 poses with the bonds half made, tried to climb from 32 of them to saddles, and drove the bonds from 20 other starts, and found 45 paths, repeats included. The choices were of these sorts: with the molecule's H brought to an O atom bonded to two Ga, and its N to a Zn atom bonded to three O; with the molecule's H brought to an O atom bonded to one Ga and one In, and its N to an In atom bonded to four O, across the bond between those; with the molecule's H brought to an O atom bonded to one Ga and one In, and its N to a Ga atom bonded to four O; with the molecule's H brought to an O atom bonded to two Ga, and its N to a Ga atom bonded to four O, across the bond between those; with the molecule's H brought to an O atom bonded to two Ga and one Zn, and its N to a Zn atom bonded to three O, across the bond between those; with the molecule's H brought to an O atom bonded to three Zn, and its N to a Zn atom bonded to three O, across the bond between those; with the molecule's H brought to an O atom bonded to one Ga and one In, and its N to a Ga atom bonded to four O, across the bond between those; with the molecule's H brought to an O atom bonded to one Ga, one In and one Zn, and its N to a Zn atom bonded to three O, across the bond between those. A second learned potential made 183 further searches for saddles and relaxed 200 poses of the adsorbed gas. 3 of the lowest paths were then tried in DFT. The record gives one that runs downhill from the gas if there is one, and otherwise the lowest, preferring those without side reactions. Each saddle has a negative curvature in DFT, and was followed down on both sides. A lower path, or another reaction altogether, may exist. Any barrier between the gas and the path's start wasn't searched for in DFT.", "zero_point_terms": "They are harmonic, from the vibrations of 12 atoms at and around the reacting bonds, with all the others held. Each is for r²SCAN+rVV10's own states, and needn't suit a method whose value is between others. DFT's are from central differences of 0.03 Å, which soften the turning of an X–H, so that a free H₂'s or HF's reads up to about 200i cm⁻¹. "}, "known_errors": ["This sort of step missed our check against measurements. Against 2 measured activation energies of water's and methanol's sticking on Si(001), with zero-point terms added, r²SCAN+rVV10 was off by 0.45 eV on average (123% of their mean size), and too low in each. On the same structures the error was 0.27 eV (74%) in HSE06-D3(BJ), 0.33 eV (92%) in rev-vdW-DF2, 0.15 eV (40%) in RPBE. An apparent activation energy of sticking is only a rough measure of the saddle's energy from the gas. No precursor was checked. These checks, and any counts of repeated searches, are from calculations in our DFT code, another code. On our DFT code's structures for 81 cases, VASP's barriers and energies differed from that code's by a mean 0.016 eV in r²SCAN+rVV10 (1.4% of their mean size), by 0.009 eV or less in HSE06-D3(BJ) and RPBE (under 1%), and by 0.031 eV in rev-vdW-DF2 (3%). In the 38 quickest of 64 cases that were repeated whole, r²SCAN+rVV10's values differed by a median 0.013 eV (1%). But three of those searches ended with another path or site, and had values up to fourfold, or 1.5 eV, apart.", "In 97 random steps of this kind, searched with one potential, a second search with twice the tries found a path more than 0.1 eV lower, or one with no barrier, in 16, where barriers averaged 0.9 eV. Three slower ones hadn't ended, and neither search can find a mechanism that wasn't among its routes.", "In our DFT code, a finer k-mesh moved barriers and reaction energies by under 0.01 eV on average (under 1%), and by 0.17 eV at most.", "Energies are electronic ones, extrapolated to no smearing, with no zero-point, thermal or entropy terms and no spin–orbit coupling. They hold for this slab and coverage, and the slab's size wasn't varied for this case."], "doubts": ["Some of these results are doubtful; see the notes after them."], "reacting_bonds": {"site_and_mechanism": "with the molecule's H brought to an O atom bonded to one Ga and one In, and its N to an In atom bonded to four O, across the bond between those", "bonds_to_form": ["H96–O82", "N94–In63"], "bonds_to_break": ["H96–N94"], "bonds_free_to_break_or_stay": ["O82–In63"]}, "outcome": "One saddle was found on the path.", "values": [{"quantity": "barrier"}, {"quantity": "saddle's energy from the gas"}, {"quantity": "reverse barrier"}, {"quantity": "adsorption energy", "definition": "The energy of the adsorbed complex less that of the reactants apart. It's negative where the gas binds, before it reacts. Places near the reacting sites were searched, and DFT also began from the lowest pose of a separate search over the whole face.", "eV": {"r²SCAN+rVV10": -2.18, "HSE06-D3(BJ)": -2.07, "rev-vdW-DF2": -1.94, "RPBE": -1.26}, "agreement": "The slab's 3 methods with dispersion agree on the sign, and span 0.24 eV, or 11% of r²SCAN+rVV10's value. RPBE, without dispersion, has the same sign as r²SCAN+rVV10.", "zero_point_term_to_add_eV": {"r²SCAN+rVV10": 0.11}}, {"quantity": "reaction energy", "definition": "The energy of the path's end less that of the reactants apart. It's negative where the step releases energy. The product is the minimum in which this path ends, and may not be the lowest.", "eV": {"r²SCAN+rVV10": -1.42, "HSE06-D3(BJ)": -1.22, "rev-vdW-DF2": -1.19, "RPBE": -0.44}, "agreement": "The slab's 3 methods with dispersion agree on the sign, and span 0.23 eV, or 16% of r²SCAN+rVV10's value. RPBE, without dispersion, has the same sign as r²SCAN+rVV10.", "zero_point_term_to_add_eV": {"r²SCAN+rVV10": 0.04}}, {"quantity": "reaction energy to the lowest product found", "definition": "The same equation's energy, to the lowest product of a separate search over sites and conformers, which a learned potential proposed and DFT relaxed. No path to that product was calculated. This case's series take this value. Its route or site, before it relaxed: with the molecule's H brought to an O atom bonded to three Zn, and its N to a Zn atom bonded to three O, across the bond between those. In it O61 is bonded to H96, Zn60, Zn73 and Zn75; Zn73 is bonded to O69, N94, O80 and O61; N94 is bonded to H97, N95, Zn73 and Zn75; H96 is bonded to O61.", "eV": {"r²SCAN+rVV10": -2.01, "HSE06-D3(BJ)": -1.92, "rev-vdW-DF2": -1.69, "RPBE": -0.92}, "agreement": "The slab's 3 methods with dispersion agree on the sign, and span 0.32 eV, or 16% of r²SCAN+rVV10's value. RPBE, without dispersion, has the same sign as r²SCAN+rVV10."}], "notes": ["HSE06-D3(BJ)'s exact exchange is on VASP's coarser grid (PRECFOCK = Fast). "], "states": {"about": "All of these are r²SCAN+rVV10's, unless a key names another method. An atom's number is its place in the cell, and a bonded neighbour is any atom within about 1.3 times the sum of the covalent radii, which at a saddle can be a mere contact. Energies count from the surface before the step, with any arriving gas far away. An imaginary wavenumber is from DFT's curvature along a direction that the optimiser's model gave, so its size is roughly a lower limit. Stiff vibrations are the harmonic ones above 1300 cm⁻¹, of the atoms around the reacting bonds alone. A slab's gap and edges are those of the whole thin slab at its k-points, surface states and underside included, so they aren't the material's own. Where a molecule has no bound empty level, its LUMO is a state of its box. The dipole is the whole cell's, and is positive where its positive end is on top. Bader's charges are from VASP's smooth valence density, in basins that critic2 found, and in tests lay up to 0.23 e from those of our DFT code (about 6% of Si's, and 10% of H's). ", "in_order": [{"state": "the surface before the step", "is": "a minimum", "lengths_Å": {"O82–In63": 2.01}, "bonded_neighbours_Å": {"In63": "O76 1.98, O82 2.01, O68 2.08, O72 2.30", "O82": "Ga84 1.78, In63 2.01"}, "bader_charges_e": {"In63": 1.81, "O82": -1.15}, "gap_eV": {"r²SCAN+rVV10": 1.92, "HSE06-D3(BJ)": 2.99}, "band_edges_from_the_vacuum_eV": {"r²SCAN+rVV10": {"highest_filled": -7.25, "lowest_empty": -5.33}, "HSE06-D3(BJ)": {"highest_filled": -8.03, "lowest_empty": -5.04}}, "dipole_e_Å": -1.21}, {"state": "the arriving gas", "is": "a molecule of N₂H₄", "stiff_vibrations_per_cm": [1328, 1666, 1680, 3418, 3430, 3524, 3530], "bonded_neighbours_Å": {"H96": "N94 1.02"}, "bader_charges_e": {"N94": -0.81, "H96": 0.4}, "homo_lumo_gap_eV": {"r²SCAN+rVV10": 5.76, "HSE06-D3(BJ)": 6.31}}, {"state": "the adsorbed complex", "is": "a minimum off the path, the lowest that was found with the gas whole, which may lie at another site", "energy_eV": -2.18, "lengths_Å": {"N94–Zn62": 2.09, "N95–Zn73": 2.22}, "stiff_vibrations_per_cm": [1408, 1644, 1682, 2896, 3411, 3437, 3499], "bonded_neighbours_Å": {"Zn62": "O74 1.89, O71 1.96, O80 2.02, N94 2.09", "Zn73": "O69 1.88, O61 1.89, O80 2.05, N95 2.22", "H96": "N94 1.02"}, "bader_charges_e": {"Zn62": 1.26, "Zn73": 1.27, "N94": -0.87, "N95": -0.82, "H96": 0.44, "sum over the atoms from the gas": 0.18}, "gap_eV": {"r²SCAN+rVV10": 1.99, "HSE06-D3(BJ)": 3.11}, "dipole_e_Å": -0.34, "other_bonds_since_the_reactants": "Zn62–N94 and Zn73–N95 formed"}, {"state": "the path's start", "is": "a minimum", "energy_eV": -1.87, "lengths_Å": {"H96–O82": 2.19, "N94–In63": 3.63, "H96–N94": 1.03, "O82–In63": 2.02}, "other_bonds_since_the_reactants": "Zn62–N95 formed"}, {"state": "the saddle", "is": "a saddle", "lengths_Å": {"H96–O82": 1.17, "N94–In63": 2.38, "H96–N94": 1.36, "O82–In63": 2.13}, "angles_deg": {"N94–H96–O82": 143, "In63–O82–H96": 80, "H96–N94–In63": 68, "O82–In63–N94": 64}, "imaginary_wavenumber_per_cm": 907, "stiff_vibrations_per_cm": [1353, 1482, 1626, 1694, 3360, 3417, 3424], "bonded_neighbours_Å": {"In63": "O76 1.99, O68 2.06, O82 2.13, O72 2.46, N94 2.38", "O82": "H96 1.17, Ga84 1.82, In63 2.13", "H96": "O82 1.17"}, "bader_charges_e": {"In63": 1.84, "O82": -1.24, "N94": -0.89, "H96": 0.59, "sum over the atoms from the gas": 0.12}, "gap_eV": {"r²SCAN+rVV10": 2.0, "HSE06-D3(BJ)": 3.13}, "dipole_e_Å": -0.49, "other_bonds_since_the_reactants": "Zn62–N95 formed"}, {"state": "the path's end", "is": "a minimum", "energy_eV": -1.42, "lengths_Å": {"H96–O82": 0.97, "N94–In63": 2.16, "H96–N94": 2.34, "O82–In63": 2.17}, "stiff_vibrations_per_cm": [1437, 1623, 3320, 3417, 3430, 3675], "bonded_neighbours_Å": {"In63": "O76 2.00, O68 2.06, O82 2.17, N94 2.16", "O82": "H96 0.97, Ga84 1.86, In63 2.17", "H96": "O82 0.97"}, "bader_charges_e": {"In63": 1.82, "O82": -1.26, "N94": -0.88, "H96": 0.64, "sum over the atoms from the gas": 0.16}, "gap_eV": {"r²SCAN+rVV10": 1.9, "HSE06-D3(BJ)": 2.93}, "dipole_e_Å": -0.41, "other_bonds_since_the_reactants": "Zn62–N95 formed, and In63–O72 parted"}]}, "structures": {"about": "Positions in Å of the reacting groups and the atoms that hold them, with the vacuum along +z. The slab is periodic in its plane, so two bonded atoms may be printed a cell apart. The minima and saddles are r²SCAN+rVV10's.", "the path's start": "Zn62 -1.74 0.11 15.73; In63 1.99 3.04 16.22; O68 1.42 1.49 14.98; O72 1.25 4.72 14.85; O76 3.93 3.33 16.47; O82 0.47 3.74 17.36; Ga84 -0.05 5.01 16.20; N94 -0.30 0.88 18.03; N95 -1.42 0.01 17.75; H96 -0.45 1.76 17.52; H97 -0.29 1.12 19.02; H98 -2.27 0.28 18.25; H99 -1.19 -0.93 18.06", "the saddle": "Zn62 -1.48 0.28 15.78; In63 1.89 2.70 16.29; O68 1.51 1.41 14.74; O72 1.20 4.50 14.77; O76 3.81 3.21 16.48; O82 0.49 3.86 17.41; Ga84 -0.04 4.96 16.06; N94 0.49 1.48 17.78; N95 -0.40 0.34 17.59; H96 0.11 2.78 17.66; H97 0.91 1.38 18.71; H98 -1.07 0.33 18.36; H99 0.14 -0.52 17.69"}, "notes_on_the_results": {"doubts": ["Another proposed path, which might be lower, came to nothing in DFT. The path has a hump, at which no saddle was found."]}, "run_times": ["search for the step's paths with the learned potential PET-MAD and D3(BJ) (99 atoms): 2,619 s on 16 vCPUs (AMD EPYC).", "first guesses at the step's saddles with the learned potential PET-MAD and D3(BJ) (99 atoms): 375 s on 16 vCPUs (AMD EPYC).", "searches for saddles and their ends with a learned potential, and not DFT, 3 runs (99 atoms): 36 to 405 s each on one shared H100.", "turning groups about their bonds, with no energies: 3 s on 4 vCPUs (AMD EPYC).", "relaxations with a learned potential, and not DFT, 2 runs (99 atoms): 33 to 38 s each on one shared H100.", "checks of the proposed structures with the learned potential PET-MAD and D3(BJ), 2 runs (99 atoms): 27 to 176 s each on 8 vCPUs (AMD EPYC, Intel Xeon).", "r²SCAN+rVV10 relaxation in VASP, with the learned potential PET-MAD choosing the steps, 9 runs (93 to 99 atoms): 752 to 3,306 s each on 32 vCPUs (AMD EPYC, Intel Xeon).", "r²SCAN+rVV10 single point in VASP, after a rough start in RPBE, 12 runs (93 to 99 atoms): 521 to 1,351 s each on 32 vCPUs (AMD EPYC, Intel Xeon).", "r²SCAN+rVV10 relaxation of a molecule in VASP, with the learned potential PET-MAD choosing the steps (6 atoms): 188 s on 8 vCPUs (AMD EPYC).", "r²SCAN+rVV10 single point of a molecule in VASP, after a rough start in RPBE (6 atoms): 118 s on 8 vCPUs (AMD EPYC).", "r²SCAN+rVV10 search for saddles and their ends in VASP, with the learned potential PET-MAD choosing the steps (99 atoms): 40,406 s on 32 vCPUs (Intel Xeon).", "search for the lowest product with the learned potential PET-MAD and D3(BJ) (99 atoms): 589 s on 16 vCPUs (AMD EPYC).", "rev-vdW-DF2 single point in VASP, after a rough start in RPBE, 5 runs (93 to 99 atoms): 583 to 2,130 s each on 16 vCPUs (AMD EPYC).", "RPBE single point in VASP, after a rough start in RPBE, 5 runs (93 to 99 atoms): 357 to 1,018 s each on 16 vCPUs (AMD EPYC, Intel Xeon).", "HSE06-D3(BJ) single point in VASP, after a rough start in RPBE, 5 runs (93 to 99 atoms): 1,111 to 1,503 s each on 32 vCPUs (AMD EPYC, Intel Xeon).", "rev-vdW-DF2 single point of a molecule in VASP, after a rough start in RPBE (6 atoms): 43 s on 8 vCPUs (AMD EPYC).", "RPBE single point of a molecule in VASP, after a rough start in RPBE (6 atoms): 24 s on 8 vCPUs (AMD EPYC).", "HSE06-D3(BJ) single point of a molecule in VASP, after a rough start in RPBE (6 atoms): 35 s on 8 vCPUs (AMD EPYC).", "r²SCAN+rVV10 force constants by finite differences in VASP, 4 runs (93 to 99 atoms): 6,081 to 10,283 s each on 32 vCPUs (AMD EPYC).", "r²SCAN+rVV10 force constants by finite differences in VASP (6 atoms): 969 s on 8 vCPUs (AMD EPYC)."]}